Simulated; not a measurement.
{"formula": "V2P5O16", "space_group": "P2/c", "property": "lattice thermal conductivity", "of": {"temperature_K": 300}, "method": {"name": "harmonic phonons by finite displacements in r²SCAN+U", "program": "Our DFT code for the forces and phonopy 4.13 for the interpolation, with our own scripts for the force constants and sums", "known_error": "In our tests of r²SCAN, 11 of 136 crystals with a measured structure had an imaginary mode, and in 7 crystals whose lowest mode was at 20i to 73i cm⁻¹, VASP's lay within 9 cm⁻¹ of it."}, "notes": ["The electrons are smeared by 0.15 eV, which weakens any anomaly that comes from the Fermi surface.", "r²SCAN can invent an imaginary mode in a magnetic metal: in our test it gave a stable ferromagnet (hcp Co) a large one, in two programs.", "The k-points can move a metal's low modes far: in our tests a denser mesh raised one by half in one metal, and made a large imaginary one real in another.", "The spectrum is that of this magnetic state, and weak moments that the real metal lacks could hide an instability.", "Wavevectors q are in the reciprocal axes of the conventional cell.", "The remaining notes are on the crystal's structure and ground state.", "r²SCAN+U can choose the wrong magnetic order, or give one to a crystal that really has none."], "caution": "Some of these results are doubtful; see the notes after them.", "structure": {"cell": {"a": 5.04, "b": 6.721, "c": 18.832, "beta": 89.97}, "sites": [["V", "4g", 0.2464, 0.1802, 0.4063], ["P", "2e", 0, 0.2664, 0.25], ["P", "4g", 0.2471, 0.1251, 0.5765], ["P", "4g", 0.2604, 0.4622, 0.1304], ["O", "4g", 0.0349, 0.0439, 0.9263], ["O", "4g", 0.0643, 0.3619, 0.0831], ["O", "4g", 0.1518, 0.1512, 0.3039], ["O", "4g", 0.2005, 0.4151, 0.212], ["O", "4g", 0.2232, 0.3066, 0.6321], ["O", "4g", 0.3379, 0.2109, 0.5066], ["O", "4g", 0.4379, 0.0173, 0.1114], ["O", "4g", 0.452, 0.4174, 0.383]], "relaxed_in": "r²SCAN+U (U = 1 eV on V)", "starting_structure": "a calculated one from the Materials Project"}, "values": {"conductivity_W_per_m_K": null}, "ground_state": {"method": "r²SCAN+U", "program": "our DFT code", "energy_above_hull_meV_per_atom": 3, "magnetic_order": "ferromagnetic", "kind_of_order_is_decided_in_this_method": false}, "notes_on_the_results": {"notes": ["No conductivity was calculated, since the Boltzmann equation needs every phonon to be real.", "The imaginary modes weren't calculated again with more k-points, although too few can make one where the bands are steep.", "There are imaginary modes at 2 of the 8 wavevectors that were calculated. The lowest calculated mode is 130i cm⁻¹ at q = (1/2, 0, 0). It has 88% of its kinetic energy on O. O moves furthest. So the crystal, as calculated, would distort at 0 K, unless zero-point motion prevents it. Heat can make such a structure stable, which harmonic phonons can't show.", "The remaining notes are on the crystal's structure and ground state.", "The magnetic order is undecided, since the lowest states are too close to rank with confidence.", "The ground state's Fermi level lies about 0.9 eV above a gap of about 1.2 eV, with 6 electrons between them for every 46 atoms, and about 0.2 eV below a gap of about 0.7 eV, with 2 holes between them for every 46 atoms.", "The crystal comes out as a metal with its U, which suits insulators: a U favours moments, and an order of charges or orbitals that would open a gap can be missed."]}, "run_times": {"this_property": ["Our DFT code, r²SCAN+U single point, 316 runs (spin-polarised): from 97 s (46 atoms, 96 k-points) to 22 min (92 atoms, 48 k-points) on 16 vCPUs, summing to 40 h.", "phonopy, phonon spectrum and thermal properties from given force constants (46 atoms): 6 s on 4 vCPUs (Intel Xeon).", "phonopy, phonon density of states from given force constants (46 atoms): 2 s on 4 vCPUs (Intel Xeon).", "Together these used 636 vCPU-hours."]}}